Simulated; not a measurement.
{"material": "amorphous Ga₃₀Ge₃₀W₂₀Zn₂₀ oxide", "nominal_atomic_percent": {"Ga": 10.53, "Ge": 10.53, "O": 64.91, "W": 7.02, "Zn": 7.02}, "how_its_cells_were_made": "The learned potential PET-MAD-S 1.6 cooled 6 melts of about 99 atoms (starting temperature 3000 to 3600 K) at 66 to 79 K/ps, with its pressure corrected to DFT's, to 45% of their starting temperature, and then to 300 K in a few ps. VASP, in r²SCAN+rVV10 without spin, then relaxed each glass's atoms and volume at 0 K. Springs kept the hot anions from pairing. So fast a quench leaves more disorder than a real glass has, and the composition may really crystallise or unmix.", "cell": "Number 4 of 6. One cell's values scatter about the glass's.", "atoms_in_the_cell": {"Ga": 10, "Ge": 11, "O": 65, "W": 7, "Zn": 7}, "structure": {"method": "A learned potential's quench, last relaxed in r²SCAN+rVV10 by our DFT code.", "cubic_cell_side_angstrom": 10.979, "positions_angstrom": {"Ga": [[0.03, 10.42, 5.94], [6.29, 7.51, 2.59], [8.0, 9.26, 4.39], [8.06, 4.11, 9.12], [10.29, 7.36, 7.11], [9.61, 0.74, 3.07], [0.02, 6.97, 0.9], [9.86, 3.83, 1.84], [3.56, 5.29, 6.61], [3.84, 1.73, 1.81]], "Ge": [[4.32, 6.02, 0.85], [10.91, 0.6, 8.59], [7.91, 5.53, 1.12], [9.12, 3.24, 4.99], [3.09, 3.68, 10.18], [0.04, 3.26, 9.67], [8.45, 10.04, 7.41], [6.77, 4.87, 5.96], [2.48, 8.32, 1.67], [8.94, 6.35, 4.35], [0.05, 9.9, 0.44]], "O": [[2.88, 2.31, 0.3], [9.36, 4.65, 3.84], [3.7, 4.26, 4.81], [3.75, 7.67, 0.63], [5.52, 0.31, 9.56], [3.74, 9.4, 6.04], [1.34, 3.95, 3.99], [1.08, 7.53, 7.6], [1.27, 7.21, 2.22], [2.09, 4.3, 6.95], [6.49, 7.8, 9.85], [6.33, 9.02, 1.22], [9.85, 4.23, 8.84], [4.19, 5.01, 10.46], [1.57, 4.32, 9.68], [1.14, 10.84, 7.33], [7.96, 6.59, 2.62], [9.5, 7.26, 8.82], [8.06, 3.8, 1.41], [1.16, 9.0, 5.11], [1.28, 7.02, 10.42], [7.5, 6.36, 5.37], [6.05, 6.13, 1.21], [8.44, 1.84, 4.26], [3.45, 6.36, 8.28], [8.07, 3.7, 6.32], [6.01, 0.67, 3.63], [2.18, 1.55, 2.73], [9.34, 8.05, 4.28], [2.99, 9.03, 9.04], [10.58, 0.34, 1.37], [0.04, 3.24, 0.48], [0.2, 10.22, 9.7], [10.72, 2.9, 5.63], [5.18, 6.4, 3.66], [9.87, 9.09, 6.72], [7.38, 5.47, 7.93], [6.32, 9.04, 3.63], [3.33, 8.76, 3.19], [3.49, 5.23, 2.14], [4.67, 0.14, 1.53], [8.34, 10.43, 2.96], [2.19, 1.73, 5.48], [7.52, 8.28, 7.44], [7.29, 0.59, 0.87], [7.67, 10.37, 5.85], [1.77, 9.73, 0.94], [6.38, 4.12, 4.34], [9.67, 0.47, 7.26], [2.89, 6.74, 5.5], [4.21, 3.13, 8.9], [1.03, 2.04, 8.7], [5.29, 4.86, 6.82], [10.05, 8.51, 0.68], [3.77, 1.06, 7.72], [6.23, 1.58, 6.96], [10.96, 0.45, 4.4], [7.86, 5.62, 10.32], [9.86, 5.61, 1.2], [7.97, 10.36, 9.08], [10.25, 6.09, 5.8], [6.96, 2.65, 9.34], [4.86, 3.07, 2.44], [10.51, 2.42, 2.87], [9.88, 1.65, 9.71]], "W": [[2.81, 8.42, 4.93], [5.36, 1.7, 8.49], [1.14, 2.22, 4.17], [4.77, 4.59, 3.5], [6.38, 10.67, 2.17], [7.69, 7.07, 8.75], [2.23, 7.44, 8.95]], "Zn": [[8.11, 1.14, 10.17], [6.46, 9.67, 10.29], [2.37, 2.43, 7.3], [0.99, 1.71, 1.12], [2.96, 10.35, 7.63], [6.9, 1.13, 5.23], [0.63, 4.73, 5.84]]}}, "density": {"method": "The volume that VASP's r²SCAN+rVV10 gave after the learned potential's quench.", "known_error": "It was 4% from the measured density (root mean square) in 45 oxide glasses and dense films.", "g_per_cm3": 5.37}, "thermal_conductivity": {"method": "Calculated by the harmonic theory of Allen and Feldman, in r²SCAN+rVV10 without spin, by our plane-wave PAW DFT code. That relaxed the cell's atoms again at its volume, to 0.003 eV/Å, and found its force constants by perturbation theory, at 500 eV and Γ. They were interpolated to 4×4×4 wavevectors, with the long-ranged forces of the Born charges. A mode's diffusivity sums its couplings to the others by the heat flux, and we gave that sum's delta function a Gaussian's standard deviation of 1.1 meV, which is four spacings of the lower half of the modes. The modes have Bose–Einstein statistics, and the structure is frozen at every temperature. Anharmonicity, the long free paths of sound waves, any electrons' heat and a film's interfaces are left out.", "known_error": "It usually reads low, and it failed its check on films. For about 55 bulk oxide glasses at room temperature, it gave a median 0.8 of the measured value, and 0.65 to 1.1 for eight in ten. About a quarter of those were measured as diffusivities, which we multiplied by our own heat capacities. For 19 oxide and nitride films the median was 0.8 too, but that range was 0.5 to 1.6, and it predicted the changes between one laboratory's films no better than assuming none. In–Zn and In–Ga–Zn oxides read 0.45 to 0.75, and no oxide of Hf or Zr could be checked. Other temperatures are nearly unchecked, and the cold values can be much lower still, as Si₃N₄'s was at 100 K.", "at_300_k_w_per_m_k": 0.602, "along_x_y_and_z_at_300_k_w_per_m_k": [0.559, 0.619, 0.628], "by_temperature_w_per_m_k": {"100 K": 0.353, "150 K": 0.456, "200 K": 0.522, "250 K": 0.568, "300 K": 0.602, "400 K": 0.646, "500 K": 0.672, "600 K": 0.688}}, "dielectric_response": {"method": "Perturbation theory in r²SCAN+rVV10 by our DFT code, on a shifted 2×2×2 mesh, with the ions' part from the harmonic modes at Γ. One soft mode can dominate that part in a cell.", "known_error": "These weren't themselves checked against measurements. In 356 oxide cells both constants were a median 2% above those of a method in VASP, whose static constant erred by about 25% against measured oxides. That one was 1.6 to 1.8 times too high for five of nine films with much La or Zr, and only 0.4 to 0.6 of the four highest measured constants, those of Nb₂O₅, SrTa₂O₆, LaLuO₃ and a bismuth borate.", "electronic_dielectric_constant": 3.48, "static_dielectric_constant": 10.1, "mean_born_charges_e": {"Ga": 3.12, "Ge": 3.54, "O": -1.86, "W": 4.99, "Zn": 2.3}}, "run_times": ["r²SCAN+rVV10 relaxation, perturbation theory with a field and Allen–Feldman sums in our DFT code (100 atoms): 674 s on 16 vCPUs (AMD EPYC)."]}